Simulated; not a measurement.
{"series": "cyclo[CCHCH2CHCHCHCHCH]*, on the clean faces of conductors", "what_changes": "the face", "about": "These values are gathered from the members' own records, and the series may have further members that aren't given here. A pair of members is compared in the methods that have both. The methods disagree on it if two put it in opposite orders, each by more than any stated margin, and it's otherwise too close to tell if one is within that margin. Signs are counted likewise. A percentage is null where the mean size is within the margin. Agreement between methods doesn't show that they're right.", "quantities": [{"quantity": "the energy of 8 CH4(g) → cyclo[CCHCH2CHCHCHCHCH]* + 12 H2(g), in eV", "methods_and_checks": ["Plane-wave PAW DFT. rev-vdW-DF2 made the structures and vibrations, from starts that learned potentials proposed, and r²SCAN+rVV10, optB88-vdW and RPBE are single points on those structures. optB88-vdW is close kin to rev-vdW-DF2, so their agreement shows little, and RPBE has no dispersion, so it binds large fragments too weakly. A star marks what is adsorbed. Each fragment is alone in its cell on a clean face, where a film that grows is crowded and rough. Energies are electronic, with no zero-point energy unless they say so. Against 9 binding energies of H, O and small molecules on Ru, Rh and Ir, derived from measurements, the mean absolute error was 0.33 eV (29% of the mean size) in rev-vdW-DF2, 0.49 (43%) in r²SCAN+rVV10, 0.33 (29%) in optB88-vdW and 0.29 (25%) in RPBE. In rev-vdW-DF2, all of them were too strong. RPBE's error is mostly that of NH₃ and two alkanes, which it binds too weakly or not at all. In rev-vdW-DF2, 7 differences between them of over 0.2 eV (0.61 on average) were 25% off, and 100% had the right sign. So rev-vdW-DF2 missed our pass mark (0.2 eV and 25%, with differences under 50% off and 85% right in sign). Trends between faces are barely tested. No measured case had a halogen, a precursor or a large ligand, or was on Mo or a compound."], "members": [{"member": "Cu(111)", "rev-vdW-DF2": 9.71, "r²SCAN+rVV10": 10.38, "optB88-vdW": 9.69, "RPBE": 12.58}, {"member": "IrSi(011)", "rev-vdW-DF2": 8.33, "r²SCAN+rVV10": 9.16, "optB88-vdW": 8.51, "RPBE": 11.18}, {"member": "Rh(100)", "rev-vdW-DF2": 6.52, "r²SCAN+rVV10": 7.18, "optB88-vdW": 6.64, "RPBE": 9.64}, {"member": "θ-CuAl₂(001)", "rev-vdW-DF2": 8.57, "r²SCAN+rVV10": 9.86, "optB88-vdW": 8.34, "RPBE": 10.79}, {"member": "θ-CuAl₂(101)", "rev-vdW-DF2": 8.93, "r²SCAN+rVV10": 9.87, "optB88-vdW": 8.81, "RPBE": 11.32}], "agreement": {"margin": 0.05, "all methods but RPBE": {"on_each_member's_sign": {"agree": 5, "disagree": 0}, "on_each_pair's_order": {"agree": 8, "disagree": 1, "too_close_to_tell": 1}}, "all methods": {"on_each_member's_sign": {"agree": 5, "disagree": 0}, "on_each_pair's_order": {"agree": 8, "disagree": 1, "too_close_to_tell": 1}}, "r²SCAN+rVV10 against rev-vdW-DF2": {"on_each_member's_sign": {"agree": 5, "disagree": 0}, "on_each_pair's_order": {"agree": 9, "disagree": 0, "too_close_to_tell": 1}, "mean_difference": 0.878, "mean_absolute_difference_as_percent_of_the_mean_size": 10.4, "mean_absolute_difference_in_changes_between_members_as_percent_of_their_mean_size": 21.9}, "optB88-vdW against rev-vdW-DF2": {"on_each_member's_sign": {"agree": 5, "disagree": 0}, "on_each_pair's_order": {"agree": 9, "disagree": 1}, "mean_difference": -0.014, "mean_absolute_difference_as_percent_of_the_mean_size": 1.6, "mean_absolute_difference_in_changes_between_members_as_percent_of_their_mean_size": 15.2}, "RPBE against rev-vdW-DF2": {"on_each_member's_sign": {"agree": 5, "disagree": 0}, "on_each_pair's_order": {"agree": 9, "disagree": 1}, "mean_difference": 2.69, "mean_absolute_difference_as_percent_of_the_mean_size": 32.0, "mean_absolute_difference_in_changes_between_members_as_percent_of_their_mean_size": 32.7}}}]}